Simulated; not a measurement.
{"formula": "HgBiAs", "space_group": "Cmcm", "property": "relaxed structure and formation energy", "method": {"name": "r²SCAN+rVV10", "program": "dft"}, "notes": ["A learned potential took the relaxation's first steps, and DFT finished it. No distortion of lower symmetry was looked for, except any that an order of spins or orbitals brings, so the crystal may be unstable against one.", "The values with spin–orbit coupling rest on a further run, with no atom moved. All the others leave it out. In our tests on four compounds of Pb, formation energies lay 0.12 eV per atom below measured enthalpies on average without the coupling, and 0.03 below with it.", "The hull is built from a list of measured and predicted phases of these elements, in the same method. Most of those were relaxed by a learned potential and then loosely by DFT, which in a few left the potential's cell as it was.", "Without spin–orbit coupling, which lowers free atoms of Tl, Pb, Bi and Po, the cohesive energy is too high.", "The states at the Fermi level are averaged over about 0.1 eV.", "Our list of phases has no other structure of this formula, so none was compared."], "values": {"formation_energy_eV_per_atom": 0.043, "energy_above_hull_meV_per_atom": 74, "cohesive_energy_eV_per_atom": 2.07, "band_gap_eV": 0.0, "states_at_fermi_level_per_eV_per_atom": 0.32, "unenhanced_sommerfeld_coefficient_mJ_per_K2_per_mol_of_atoms": 0.75, "density_g_per_cm3": 10.15, "volume_Å3_per_atom": 26.42, "magnetic_order": "none", "formation_energy_with_spin_orbit_eV_per_atom": 0.07, "band_gap_with_spin_orbit_eV": 0.0, "states_at_fermi_level_with_spin_orbit_per_eV_per_atom": 0.36, "dimensions_of_bonding": 3, "is_polar": false, "nearest_neighbours_Å": {"Bi–As": 2.87, "Hg–As": 2.9}, "neighbours": {"Hg": "2 As at 2.90 Å, 2 Hg at 3.02 Å and 2 Bi at 3.18 Å", "Bi": "4 As (2 at 2.87 and 2 at 2.98 Å) and 2 Hg at 3.18 Å [BiAs₄, with angles of 88, 92 and 176°]", "As": "4 Bi (2 at 2.87 and 2 at 2.98 Å) and 2 Hg at 2.90 Å [AsBi₄Hg₂ octahedron]"}, "lowest_mixture_of_other_formulas": [{"formula": "BiAs", "space_group": "R3m", "share_of_atoms": 0.667, "formation_energy_eV_per_atom": -0.046, "structure_is_by_analogy": true}, {"formula": "Hg", "share_of_atoms": 0.333}], "energy_above_that_mixture_meV_per_atom": 74}, "structure": {"cell": {"a": 4.129, "b": 12.895, "c": 5.956}, "sites": [["Hg", "4c", 0, 0.0192, 0.25], ["Bi", "4c", 0, 0.3315, 0.25], ["As", "4c", 0, 0.6773, 0.25]], "relaxed_in": "r²SCAN+rVV10", "before_relaxation": {"source": "a calculated one from the Alexandria database", "space_group": "Cmcm", "cell": {"a": 4.157, "b": 13.389, "c": 6.125}, "sites": [["Hg", "4c", 0, 0.0159, 0.25], ["Bi", "4c", 0, 0.3242, 0.25], ["As", "4c", 0, 0.6769, 0.25]]}}, "notes_on_the_results": {"notes": ["Through its 4 As, Bi shares edges with 4 Bi, and corners with 4 Bi (Bi–As–Bi 92 to 176°). That count leaves out Hg.", "The formation energy is relative to solid Hg, rhombohedral Bi and grey As.", "No lower state came from starting with parallel spins."], "on_the_method": {"known_error": "On compounds with a large volume per atom in our tests, it missed measured formation enthalpies by 0.06 eV per atom and volumes by 1.7% on average. Its competing phases and elements may have used any of our builds. Put on one zero, their energies agreed within 0.13 meV per atom in nine of ten, but about one magnetic run in fifty ended in another state."}}, "run_times": {"relaxation_and_ground_state": ["The learned potential PET-MAD, first guess at the structure, which DFT may not use (6 atoms): 10 s on 4 vCPUs (AMD EPYC).", "r²SCAN+rVV10 single point, 5 runs (6 atoms): from 9 s (48 k-points, spin-polarised) to 18 s (560 k-points) on 4 vCPUs (AMD EPYC), summing to 61 s.", "r²SCAN+rVV10 relaxation, 3 runs (6 atoms): from 13 s (216 k-points, 10 steps) to 19 s (560 k-points, 7 steps) on 16 vCPUs (AMD EPYC), summing to 45 s.", "r²SCAN+rVV10 single point with band energies (6 atoms, 320 k-points, bands at 244 k-points): 8 s on 16 vCPUs (AMD EPYC).", "r²SCAN+rVV10 single point with density of states (6 atoms, 144 k-points, 1,152-point k-mesh for the density of states): 6 s on 16 vCPUs (AMD EPYC).", "r²SCAN+rVV10+SOC single point with density of states (6 atoms, 144 k-points, 1,152-point k-mesh for the density of states): 22 s on 16 vCPUs (AMD EPYC).", "Together these used 26 vCPU-minutes."]}}